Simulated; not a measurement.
{"material": "amorphous In₇₆Ga₁₈Zn₆ oxide", "family": "amorphous oxide semiconductors", "design": {"base": "In", "second": "Zn", "second_percent": 6, "third": "Ga", "third_percent": 18, "fourth": null, "fourth_percent": 0}, "nominal_atomic_percent": {"Ga": 7.29, "In": 30.77, "O": 59.51, "Zn": 2.43}, "method": "One cell of this glass, which learned potentials quenched from the melt and DFT then relaxed. One cell's values scatter about the glass's. Springs kept the hot anions from pairing. So fast a quench leaves more disorder than a real glass has, and the composition may really crystallise or unmix. VASP then calculated the cells in r²SCAN+rVV10 at one k-point, without spin. A learned potential proposes how the ions follow a strain or a field, and directions in which it slides are pinned. That can leave one cell's modulus a fifth too high. The moduli are Voigt's averages, an upper bound. Neighbours are counted within 1.32 times the cation's usual distance to its three nearest anions, and their means are over the cations. The mean bond length averages each kind of bond's median. The formation energy is from the elements' crystals and molecules, with no correction. The electrons' responses are plain r²SCAN's. The spectrum is of independent electrons on a finer mesh, with the empty bands raised by HSE06's shift. Tauc's line is fitted where α is 30,000 to 200,000 per cm, and no gap is given where it ends well below the cells' lowest transitions. The index is at 633 nm, from ε∞ in a finite field, with that spectrum's dispersion.", "check_against_measurements": {"summary": "Against measurements on dense films and bulk glasses of oxides and oxynitrides, this method's mean error, and its root-mean-square error in a change, were: density 1% low and 5% (45 cases); Young's modulus 18% low and 21% (29 cases); index 1% high and 3% (34 cases); dielectric constant κ 3% low and 37% (76 cases); Tauc gap 13% low and 23% (31 cases, and 1 with no value). Over amorphous materials of all sorts, they were 1% high and 2% for 50 bond lengths, and 1% high and 13% for 53 coordination numbers. No formation energy or thermal conductivity was compared.", "properties": {"density": {"bar": "met", "least_change_taken_as_resolved": "12%"}, "Young's modulus": {"bar": "missed, with an error in a change of 21% (23% among films), against a bar of 11% and 64% for predicting no change", "least_change_taken_as_resolved": "26%"}, "refractive index": {"bar": "missed, with an error in a change of 4.1% among films, against a bar of 3.5% and 19% for predicting no change", "least_change_taken_as_resolved": "7%"}, "dielectric constant κ": {"bar": "missed, with an error in a change of 37% (45% among films), against a bar of 15% and 90% for predicting no change", "least_change_taken_as_resolved": "57%"}, "mean bond length": {"bar": "missed, with an error in a change of 2.7% among films, against a bar of 2% and 22% for predicting no change", "least_change_taken_as_resolved": "4%"}, "mean coordination number": {"bar": "missed, with an error in a change of 13% (15% among films), against a bar of 10% and 69% for predicting no change", "least_change_taken_as_resolved": "17%"}}}, "atoms_in_the_cell": {"Ga": 7, "In": 31, "O": 59, "Zn": 2}, "density_g_per_cm3": 6.605, "youngs_modulus_gpa": 121.662, "mean_coordination": 5.325, "mean_bond_length_angstrom": 2.107, "formation_energy_ev_per_atom": -1.832, "bulk_modulus_gpa": 115.671, "shear_modulus_gpa": 45.92, "failures": [], "structure_from_the_learned_potential": {"cubic_cell_side_angstrom": 10.894, "positions_angstrom": {"Ga": [[7.521, 4.768, 9.502], [1.777, 3.897, 1.184], [0.391, 5.658, 6.064], [9.475, 8.922, 0.24], [6.007, 3.727, 5.118], [9.236, 9.361, 4.982], [2.282, 5.289, 9.275]], "In": [[9.282, 0.284, 8.983], [4.579, 3.495, 10.349], [1.411, 9.747, 3.511], [2.094, 6.961, 1.234], [6.821, 0.262, 10.85], [6.583, 9.558, 6.963], [7.431, 7.905, 2.135], [5.076, 5.843, 7.388], [8.047, 6.28, 5.005], [10.111, 5.851, 10.507], [9.25, 3.288, 7.039], [10.425, 6.646, 2.869], [10.166, 1.229, 1.079], [3.884, 0.021, 5.266], [4.142, 9.658, 0.962], [8.099, 3.973, 1.97], [4.954, 2.484, 2.566], [0.636, 0.485, 6.756], [9.712, 7.963, 8.087], [4.625, 7.86, 4.19], [0.748, 2.301, 3.984], [5.234, 5.667, 2.011], [8.462, 1.836, 4.328], [6.31, 1.984, 7.665], [1.393, 9.403, 9.796], [3.87, 0.149, 8.899], [2.51, 7.871, 6.839], [6.623, 7.812, 9.745], [2.896, 2.842, 6.919], [2.753, 5.184, 4.317], [6.295, 10.596, 3.343]], "O": [[3.828, 6.559, 5.667], [7.592, 0.282, 7.762], [10.703, 9.947, 8.069], [8.919, 7.928, 3.857], [10.843, 7.819, 9.968], [8.541, 1.337, 10.634], [10.242, 2.059, 5.473], [5.376, 1.665, 9.585], [0.777, 8.262, 2.252], [8.622, 4.442, 0.076], [7.448, 2.636, 5.952], [8.92, 5.28, 3.344], [0.723, 0.721, 2.592], [2.167, 1.337, 5.382], [0.926, 6.313, 4.42], [4.929, 0.296, 7.105], [5.477, 9.718, 10.143], [5.699, 0.731, 1.61], [8.438, 8.436, 6.418], [0.524, 4.768, 9.217], [5.9, 3.915, 1.139], [9.508, 2.469, 2.613], [0.544, 7.164, 7.103], [6.559, 5.305, 6.0], [0.824, 2.514, 0.335], [9.218, 7.278, 1.108], [2.117, 1.312, 8.109], [2.994, 3.599, 8.935], [2.859, 9.077, 5.021], [6.939, 3.092, 3.483], [3.212, 6.421, 8.247], [8.378, 9.094, 9.55], [5.702, 5.038, 9.288], [10.638, 10.38, 10.857], [9.536, 5.186, 6.245], [4.876, 3.368, 6.656], [0.554, 5.486, 1.291], [8.409, 6.391, 9.09], [2.92, 5.154, 0.212], [4.611, 4.22, 3.84], [2.76, 0.017, 10.655], [1.789, 3.755, 3.048], [5.183, 1.277, 4.287], [0.036, 10.029, 5.121], [5.652, 9.448, 5.1], [5.858, 7.817, 7.838], [8.045, 9.775, 1.308], [3.51, 6.593, 2.759], [6.375, 6.661, 3.54], [1.681, 4.269, 6.006], [3.165, 10.565, 2.639], [10.419, 1.914, 8.144], [8.13, 10.708, 4.322], [2.905, 8.272, 10.871], [2.61, 9.503, 8.077], [7.788, 3.298, 8.484], [5.45, 8.9, 2.447], [6.299, 6.884, 0.647], [3.4, 2.68, 1.14]], "Zn": [[2.315, 1.037, 1.352], [0.996, 2.667, 9.286]]}}, "structure_relaxed_by_dft": {"cubic_cell_side_angstrom": 10.879, "positions_angstrom": {"Ga": [[7.512, 4.76, 9.487], [1.775, 3.891, 1.185], [0.387, 5.647, 6.058], [9.47, 8.906, 0.243], [6.002, 3.719, 5.108], [9.226, 9.35, 4.972], [2.28, 5.286, 9.265]], "In": [[9.275, 0.285, 8.976], [4.576, 3.491, 10.337], [1.411, 9.736, 3.501], [2.093, 6.953, 1.227], [6.811, 0.263, 10.831], [6.575, 9.546, 6.956], [7.419, 7.898, 2.136], [5.065, 5.828, 7.371], [8.033, 6.278, 5.0], [10.097, 5.842, 10.489], [9.24, 3.284, 7.032], [10.409, 6.635, 2.861], [10.148, 1.222, 1.084], [3.873, 0.023, 5.263], [4.134, 9.647, 0.961], [8.089, 3.966, 1.968], [4.945, 2.48, 2.562], [0.636, 0.484, 6.748], [9.697, 7.95, 8.075], [4.614, 7.85, 4.184], [0.741, 2.303, 3.98], [5.223, 5.657, 2.005], [8.449, 1.837, 4.327], [6.302, 1.98, 7.654], [1.393, 9.394, 9.778], [3.872, 0.149, 8.891], [2.505, 7.864, 6.828], [6.603, 7.799, 9.73], [2.895, 2.836, 6.91], [2.754, 5.178, 4.312], [6.278, 10.585, 3.341]], "O": [[3.823, 6.545, 5.657], [7.589, 0.282, 7.753], [10.69, 9.925, 8.05], [8.912, 7.919, 3.843], [10.839, 7.804, 9.959], [8.527, 1.342, 10.632], [10.229, 2.054, 5.472], [5.37, 1.661, 9.574], [0.77, 8.256, 2.239], [8.613, 4.438, 0.079], [7.438, 2.629, 5.95], [8.908, 5.267, 3.347], [0.72, 0.718, 2.591], [2.161, 1.338, 5.369], [0.925, 6.303, 4.409], [4.928, 0.303, 7.094], [5.467, 9.703, 10.124], [5.695, 0.734, 1.606], [8.423, 8.421, 6.407], [0.516, 4.757, 9.194], [5.899, 3.907, 1.131], [9.501, 2.469, 2.613], [0.541, 7.162, 7.092], [6.556, 5.298, 5.994], [0.817, 2.506, 0.336], [9.195, 7.255, 1.104], [2.119, 1.302, 8.101], [2.996, 3.594, 8.922], [2.848, 9.064, 5.016], [6.931, 3.081, 3.472], [3.208, 6.42, 8.234], [8.364, 9.086, 9.537], [5.691, 5.036, 9.274], [10.628, 10.373, 10.837], [9.51, 5.182, 6.243], [4.868, 3.375, 6.653], [0.551, 5.473, 1.284], [8.4, 6.387, 9.068], [2.934, 5.152, 0.218], [4.601, 4.213, 3.83], [2.754, 0.015, 10.644], [1.791, 3.75, 3.05], [5.17, 1.282, 4.287], [0.04, 10.029, 5.111], [5.644, 9.432, 5.096], [5.844, 7.802, 7.82], [8.041, 9.769, 1.314], [3.5, 6.586, 2.757], [6.365, 6.647, 3.536], [1.67, 4.252, 5.993], [3.172, 10.547, 2.645], [10.406, 1.907, 8.136], [8.113, 10.697, 4.318], [2.905, 8.259, 10.847], [2.619, 9.495, 8.062], [7.781, 3.279, 8.481], [5.439, 8.884, 2.441], [6.285, 6.881, 0.648], [3.395, 2.675, 1.134]], "Zn": [[2.305, 1.039, 1.35], [1.0, 2.653, 9.273]]}}, "run_times": ["melt and quench on the learned potential PET-MAD-S 1.6 (with VASP's single points, to correct its pressure), 6 runs (99 to 101 atoms): 2,107 to 4,079 s each on 16 vCPUs (AMD EPYC, Intel Xeon).", "r²SCAN+rVV10 relaxation in VASP, 6 runs (99 to 101 atoms): 1,319 to 29,634 s each on 16 vCPUs (AMD EPYC).", "r²SCAN response to a field in VASP, 4 runs (99 to 101 atoms): 2,598 to 3,597 s each on 16 vCPUs (AMD EPYC).", "r²SCAN+rVV10 force constants in VASP, 4 runs (99 to 101 atoms): 1,339 to 4,812 s each on 16 vCPUs (AMD EPYC, Intel Xeon).", "r²SCAN+rVV10 elastic constants in VASP, 6 runs (99 to 101 atoms): 2,285 to 3,556 s each on 16 vCPUs (AMD EPYC, Intel Xeon).", "HSE06 levels in VASP, 4 runs (99 to 101 atoms): 246 to 387 s each on 16 vCPUs (AMD EPYC).", "r²SCAN optical spectrum in VASP, 4 runs (99 to 101 atoms): 1,342 to 2,918 s each on 16 vCPUs (AMD EPYC)."]}